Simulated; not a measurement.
{"formula": "CsCuScS3", "space_group": "Cmcm", "property": "plasma frequency and Fermi velocity", "method": {"name": "r²SCAN", "program": "The DFT code and BoltzTraP2 26.3.1", "known_error": "In our tests on 28 metals, its plasma frequencies missed the measured ones by 13% in the median and were mostly too high, most of all in the magnets Fe and FeSn, at 1.7 and 2.6 times the measured."}, "notes": ["BoltzTraP2 interpolated the bands from 1170 irreducible k-points. The sums over the Fermi surface are at 300 K, without spin–orbit coupling. The plasma frequency is Drude's, unscreened. All electrons are taken to have one mean free path λ, which isn't calculated. Correlations that make electrons heavier are left out.", "These are the figures of the magnetic order that is given, and can change much with that order.", "The remaining notes are on the crystal's structure and ground state.", "r²SCAN can give a metal moments that are too large, or that the real one lacks, and can choose the wrong order."], "caution": "Some of these results are doubtful; see the notes after them.", "values": {"plasma_frequency_eV": 1.65, "rms_fermi_velocity_1e5_m_per_s": 2.27, "resistivity_times_mean_free_path_1e-16_ohm_m2": 45.4, "lowest_plasma_frequency_eV": 0.12, "highest_plasma_frequency_eV": 2.3, "resistivity_times_mean_free_path_along_best_axis_1e-16_ohm_m2": 22.5, "resistivity_times_mean_free_path_along_worst_axis_1e-16_ohm_m2": null}, "structure": {"cell": {"a": 3.809, "b": 15.226, "c": 10.112}, "sites": [["Cs", "4c", 0, 0.2611, 0.25], ["Cu", "4c", 0, 0.5419, 0.25], ["Sc", "4a", 0, 0, 0], ["S", "4c", 0, 0.9583, 0.25], ["S", "8f", 0, 0.3894, 0.5512]], "relaxed_in": "r²SCAN", "starting_structure": "a calculated one, made by putting other elements into a structure from the Materials Project or the Crystallography Open Database and relaxing it with the learned potential PET-OMat"}, "ground_state": {"method": "r²SCAN", "program": "dft", "energy_above_hull_meV_per_atom": 22, "magnetic_order": "antiferromagnetic", "kind_of_order_is_decided_in_this_method": false}, "notes_on_the_results": {"notes": ["The plasma frequency is 2.30 eV along a, 1.68 along c and 0.12 along b, with a root mean square of 1.65. On their own k-mesh, these sums have 0.49 states per eV and atom at the Fermi level.", "The resistivity times λ is 22.5 × 10⁻¹⁶ Ω m² along a, 46.3 along c and 7300 along b, with a harmonic mean of 45.4. A product of over 999 isn't given as a value, since it is only rough, and the k-mesh's noise can make it far too low.", "A plasma frequency under 0.2 eV may be mostly the k-mesh's noise.", "The remaining notes are on the crystal's structure and ground state.", "The magnetic order is undecided, since the lowest states are too close to rank with confidence."]}, "run_times": {"this_property": ["r²SCAN single point with band energies, 13 runs (24 atoms, 160 k-points, spin-polarised): from 37 s (bands at 36 k-points) to 2.5 min (bands at 220 k-points) on 16 vCPUs, summing to 18 min.", "BoltzTraP2, band interpolation and Boltzmann transport, 5 runs (24 atoms, 22 bands): from 4 s (36 irreducible k-points) to 11 s (1,170 irreducible k-points) on 4 vCPUs (Intel Xeon), summing to 29 s.", "Together these used 5.0 vCPU-hours."]}}